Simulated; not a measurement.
{"formula": "K2Hg3Sn2S8", "space_group": "Aea2", "property": "relaxed structure and ground state", "method": {"name": "PBE", "program": "dft", "in_general": "The crystal is relaxed with density functional theory in a plane-wave PAW code, using PBE, a GGA functional, with spin. DFT starts from a learned potential's guess (PET-MAD or PET-OMat) where that lies near the starting structure, and from the starting structure too where the guess goes far. A few collinear magnetic orders are tried wherever a moment survives, and the relaxation keeps the starting symmetry unless such an order lowers it. All this is at 0 K, for perfectly ordered crystals, without zero-point energy, spin–orbit coupling, a Hubbard U or long-range dispersion forces."}, "values": {"volume_Å3_per_atom": 29.98, "density_g_per_cm3": 4.33, "formation_energy_eV_per_atom": -0.54, "band_gap_eV": 1.43, "least_direct_gap_eV": 1.82, "magnetic_order": "none"}, "structure": {"cell": {"a": 20.041, "b": 10.071, "c": 8.912}, "sites": [["K", "8b", 0.1187, 0.2051, 0], ["Hg", "4a", 0, 0, 0.3633], ["Hg", "8b", 0.2473, 0.4595, 0.1938], ["Sn", "8b", 0.1363, 0.212, 0.5072], ["S", "8b", 0.0324, 0.2256, 0.3595], ["S", "8b", 0.1291, 0.0114, 0.6603], ["S", "8b", 0.1335, 0.4126, 0.6617], ["S", "8b", 0.2323, 0.2113, 0.3509]], "relaxed_in": "PBE", "starting_structure": "a measured one from the Crystallography Open Database", "before_relaxation": {"space_group": "Aea2", "cell": {"a": 19.563, "b": 9.853, "c": 8.467}, "sites": [["K", "8b", 0.1163, 0.2066, 0], ["Hg", "4a", 0, 0, 0.3543], ["Hg", "8b", 0.2452, 0.4607, 0.1953], ["Sn", "8b", 0.1332, 0.215, 0.5071], ["S", "8b", 0.0308, 0.2302, 0.3483], ["S", "8b", 0.125, 0.0108, 0.6609], ["S", "8b", 0.1328, 0.4167, 0.665], ["S", "8b", 0.233, 0.2126, 0.3537]]}}, "measured": ["Measured at an unlisted temperature: a = 19.563 Å, b = 9.853 Å and c = 8.467 Å (Liao et al., Journal of the American Chemical Society, 2003; COD 4114010). The relaxed volume is 10.2% larger. In the measured cell, the relaxed fractional coordinates put every atom within 0.11 Å of its measured place."], "notes_on_the_results": {"notes": ["Relaxed K₂Hg₃Sn₂S₈: space group Aea2, 30 atoms in the primitive cell, 29.98 Å³ per atom, 4.33 g/cm³", "Neighbours: K has 8 S at 3.27 to 3.87 Å. Hg1 has 2 S at 2.36 Å (178° apart) [2 more S at 3.34 Å]. Hg2 has 4 S (2 at 2.44 to 2.45 and 2 at 2.88 to 2.93 Å, the nearest two 166° apart) [HgS₄, with angles of 90 to 166°]. Sn has 4 S at 2.37 to 2.47 Å [SnS₄ tetrahedron, angles 104 to 112°]. S1, S2 and S3 have 1 Hg at 2.36 to 2.45 Å, 1 Sn at 2.44 to 2.47 Å (Hg–S–Sn 100 to 102°) and 2 K at 3.29 to 3.68 Å. S4 has 1 Sn at 2.37 Å, 2 Hg at 2.88 and 2.93 Å and 2 K at 3.27 and 3.87 Å. The shortest Hg–Sn distance is 3.70 Å and K–Hg 4.00 Å.", "Formation energy: −0.540 eV per atom, from bcc K (space group Im-3m), bcc Hg (space group Im-3m; PBE puts this form 12 meV per atom lower than α-Hg), grey Sn (space group Fd-3m) and orthorhombic S₈ (space group Fddd).", "Magnetism: no moments survive from a start with parallel spins.", "Band gap (PBE): 1.43 eV, indirect, from the zone-boundary point k = (0, 1, 0) to Γ. The least direct gap is 1.82 eV, at Γ. Here k is in the reciprocal axes of the conventional cell."]}, "run_times": {"this_calculation": ["PBE single point (30 atoms, 16 k-points, spin-polarised): 93 s on 4 vCPUs (AMD EPYC).", "PBE relaxation, 3 runs (30 atoms): from 19 s (16 k-points, 7 steps) to 54 s (48 k-points, 2 steps) on 16 vCPUs (AMD EPYC), summing to 1.9 min.", "PBE single point with band energies (30 atoms, 16 k-points, bands at 20 k-points): 15 s on 16 vCPUs (AMD EPYC).", "PBE single point with band energies (30 atoms, 16 k-points, bands at 8 k-points): 36 s on 4 vCPUs (AMD EPYC).", "Together these used 43 vCPU-minutes."]}}